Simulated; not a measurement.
{"material": "amorphous Si₂N₂O", "defect": "C in place of Si", "method": "These results are calculated by density functional theory, in the hybrid HSE06 unless a key names another functional. The film is modelled by 6 periodic cells, with no surface, which were chosen from 32 for a low energy, a wide gap and few dangling bonds. First the learned potential PET-MAD-S 1.6 quenched 1 from the melt at about 60 K/ps, with springs to keep hot anions from pairing; learned NEP potentials quenched 5 from the melt at about 4 K/ps and a chosen density, with springs against gas molecules, and the learned PET-MAD-S 1.6 annealed those. r²SCAN then aged each by keeping whichever of over 100 local disturbances lowered it, and r²SCAN+rVV10 relaxed it to zero stress. Plain r²SCAN then relaxed its atoms once more. Each site is a random Si atom of a cell. The film only relaxes about the defect, and isn't melted or annealed with it, so an impurity that was there during growth may be bonded otherwise. Our plane-wave PAW DFT code relaxed each charge at fixed volume and spin, first in r²SCAN (500 eV) from distorted starts and from the neighbouring charges' structures, and then in HSE06 (450 eV) from the best of those, at the k-point (¼, ¼, ¼), with Γ too for the band edges. Spin–orbit coupling and zero-point motion are left out. Charged cells have Kumagai and Oba's correction, and vertical levels that of Gake et al., both in our own code, with the film's dielectric constants from perturbation theory in r²SCAN, at Γ in one to three of its cells.", "known_error": "In our tests, mostly on vacancies, H and main-group guests in oxides and nitrides, a site's thermodynamic level in HSE06 moved by 0.05 eV in VASP at the same structures (root mean square), by 0.2 in a cell four times as large, and by 0.2 with 60% more starts, which moved a mean of six sites by 0.1. Most hardly moved, and a few by 1 eV or more. Those starts moved HSE06's vertical levels by 0.4 eV, and formation energies in both HSE06 and r²SCAN by 0.2, apart from two sites in Si₃N₄. Where we compared them, HSE06's gaps of such cells lay from about 1.5 eV under measured ones (SiO₂ and AlN) to about 1 over (Nb₂O₅), so whether a level near an edge is in a real film's gap isn't settled.", "check_against_measurements": "We found no measured level of an identified defect in an amorphous nitride. In HSE06, eleven vertical levels in amorphous oxides were 0.9 eV from measured absorption, photoemission and detrapping energies (root mean square), which misses our bar of 0.6, though an absorption also has the attraction that these leave out. The error in a change was 1.2 eV, against 2.1 for predicting none. HSE06's thermodynamic levels in two silicate glasses failed against redox potentials in melts: under 80% of pairs were in order, and changes were worse than predicting none. A melt compensates each charge and these cells don't, and the errors follow the defect's charge, by about 1 eV for each unit.", "definitions": "A level is the Fermi level at which two relaxed charges are equal in energy, whatever barrier lies between them. A vertical level keeps the atoms of its first charge, and has no attraction between electron and hole. Each method's edges are its own highest filled and lowest empty levels of the same cell with nothing added. They can be tail states, and they and the film's own traps can lie on the miscoordinated atoms that a fast quench leaves. U is the level at which a charge gains an electron less that at which it loses one. It is given only at sites where every carrier is on or beside the defect, and the spin on the C changes in both steps with no bond between anions made or broken, so its mean needn't be the difference of the mean levels. A carrier counts as spread if under about half of it lies in a sphere of 15 atoms' volume. So small a cell can't hold a shallow, hydrogen-like state. A state with no unpaired electron is spin-restricted. Each method has its own state of each charge, which is the lowest that it found, except that one with a spread carrier has to be 0.7 eV lower to count, and one with a carrier trapped elsewhere 0.5 eV. Charges that weren't tried can be lower, as the film itself can trap further carriers. A bond is any contact within 0.45 Å of the covalent radii's sum that no third atom bridges at over 80°. Formation energies have the Fermi level at the method's own valence edge, and exchange atoms with graphite and Si. They leave out what the glass itself gained, where undoing the defect shows a gain. If the C held all the change, its formal valence would be the charge plus 4. An atom's spin or share is that in its Voronoi cell.", "charges_tried": ["+1", "0", "−1", "−2"], "site": "3 of 6", "place_angstrom": [10.62, 0.82, 7.11], "bonds_of_the_Si_that_was_there_in_r2scan": "O at 1.62, O at 1.65, N at 1.71, N at 1.72 Å", "the_host_cells_atoms_by_number_of_bonds_in_r2scan": {"N": {"2": 1, "3": 42, "4": 1}, "O": {"2": 22}, "Si": {"4": 44}}, "structure_before_relaxing_made_from_the_r2scan_host": {"lattice_angstrom": [[10.882, 0.043, 0.028], [0.043, 10.531, -0.112], [0.028, -0.112, 10.928]], "positions_angstrom": {"N1": [3.54, 1.75, 7.59], "N2": [4.37, 1.35, 4.31], "N3": [6.91, 5.54, 5.62], "N4": [8.77, 7.48, 9.7], "N5": [7.25, 0.51, 3.97], "N6": [9.35, 7.92, 1.51], "N7": [2.83, 6.59, 3.69], "N8": [6.58, 8.0, 3.61], "N9": [4.87, 3.47, 5.88], "N10": [1.33, 0.74, 10.61], "N11": [2.66, 8.43, 6.0], "N12": [3.5, 10.51, 1.54], "N13": [9.22, 5.3, 0.28], "N14": [0.47, 10.29, 5.78], "N15": [8.69, 10.05, 10.65], "N16": [6.85, 6.48, 1.31], "N17": [10.92, 7.11, 3.71], "N18": [3.89, 5.09, 1.37], "N19": [2.04, 6.16, 10.32], "N20": [1.95, 9.88, 8.11], "N21": [6.34, 1.31, 6.62], "N22": [5.47, 5.63, 9.98], "N23": [1.88, 7.98, 1.6], "N24": [10.77, 5.55, 8.6], "N25": [2.93, 4.0, 3.85], "N26": [4.69, 7.68, 1.34], "N27": [8.09, 1.67, 8.77], "N28": [4.8, 7.43, 5.56], "N29": [6.72, 2.89, 4.08], "N30": [7.58, 9.65, 8.17], "N31": [2.05, 2.85, 5.73], "N32": [10.25, -0.04, 8.55], "N33": [5.35, 5.42, 3.75], "N34": [8.02, 5.11, 8.52], "N35": [9.54, 5.86, 6.01], "N36": [0.86, 2.49, 1.92], "N37": [0.3, 8.65, 10.29], "N38": [3.69, 9.12, 3.49], "N39": [1.55, 3.73, 10.6], "N40": [7.3, 3.44, 10.73], "N41": [10.88, 4.27, 4.09], "N42": [4.73, 9.72, 7.41], "N43": [5.84, 3.13, 8.7], "N44": [8.96, 3.05, 2.29], "O45": [6.29, 0.71, 10.39], "O46": [0.34, 7.77, 7.07], "O47": [1.95, 0.72, 3.89], "O48": [6.03, 8.27, 9.91], "O49": [2.86, 8.91, 10.51], "O50": [10.34, 1.63, 4.09], "O51": [3.95, 7.26, 8.25], "O52": [1.28, 5.48, 6.0], "O53": [9.19, 1.22, 6.46], "O54": [0.64, 2.01, 7.7], "O55": [7.22, 1.41, 1.57], "O56": [8.78, 5.78, 3.1], "O57": [8.95, 8.87, 4.18], "O58": [8.04, 3.49, 6.53], "O59": [10.03, 2.57, 10.71], "O60": [1.28, 5.42, 1.89], "O61": [6.84, 9.31, 5.75], "O62": [6.55, 7.17, 7.9], "O63": [6.74, 9.43, 1.44], "O64": [3.84, 0.51, 9.84], "O65": [0.08, 9.72, 2.98], "O66": [2.2, 4.15, 8.12], "Si67": [9.97, 5.73, 4.25], "Si68": [1.35, 4.88, 9.32], "Si69": [1.69, 7.78, 10.83], "Si70": [1.44, 6.79, 2.74], "Si71": [4.1, 8.18, 6.9], "Si72": [7.39, 8.16, 8.93], "Si73": [6.05, 1.45, 4.75], "Si74": [6.26, 7.97, 1.94], "Si75": [8.14, 5.13, 6.73], "Si76": [8.88, 3.58, 0.58], "Si77": [2.27, 5.05, 0.65], "Si78": [10.57, 2.9, 3.01], "Si79": [2.83, 0.15, 0.1], "Si80": [5.19, 6.1, 0.76], "Si81": [2.08, 2.7, 7.38], "Si82": [3.43, 8.73, 1.81], "Si83": [6.05, 4.27, 4.82], "Si84": [6.04, 6.73, 4.68], "Si85": [7.97, 2.02, 7.12], "Si86": [0.76, 10.09, 9.39], "Si87": [3.78, 5.25, 3.12], "Si88": [1.28, 9.05, 6.69], "Si89": [0.08, 6.16, 6.92], "Si90": [3.43, 7.88, 4.6], "Si91": [3.47, 0.17, 8.29], "Si92": [5.33, 7.04, 9.05], "Si93": [7.73, 2.02, 2.98], "Si94": [6.78, 2.12, 9.77], "Si95": [1.5, 4.24, 4.89], "Si96": [6.36, 10.09, 7.05], "Si97": [6.67, 4.49, 9.46], "Si98": [7.17, 0.12, 0.64], "Si99": [3.39, 0.25, 3.37], "Si100": [0.43, 0.3, 4.22], "Si101": [3.54, 2.79, 4.89], "Si102": [10.03, 8.44, 3.06], "Si103": [8.55, 6.32, 1.54], "Si104": [0.7, 2.42, 0.31], "Si105": [5.05, 2.54, 7.3], "Si106": [9.27, 5.8, 9.52], "Si107": [8.68, 0.1, 9.11], "Si108": [9.56, 8.53, 10.86], "Si109": [7.42, 9.37, 4.25], "C110": [10.62, 0.82, 7.11]}}, "gap_in_hse06_ev": 4.23, "gap_in_r2scan_ev": 3.28, "levels": [{"charges": "+1/0", "above_valence_edge_in_hse06_ev": 0.05, "below_conduction_edge_in_hse06_ev": 4.18, "above_valence_edge_in_r2scan_ev": -0.53, "notes_on_hse06": ["Here a carrier lies mainly on the film's atoms beyond the defect's first neighbours at charge +1, in a trap that the film has anyway or that the defect made."]}, {"charges": "0/−1", "above_valence_edge_in_hse06_ev": 3.56, "below_conduction_edge_in_hse06_ev": 0.68, "above_valence_edge_in_r2scan_ev": 2.79}, {"charges": "−1/−2", "above_valence_edge_in_hse06_ev": 2.73, "below_conduction_edge_in_hse06_ev": 1.5, "above_valence_edge_in_r2scan_ev": 2.05}, {"charges": "0/−2", "above_valence_edge_in_hse06_ev": 3.14, "below_conduction_edge_in_hse06_ev": 1.09, "above_valence_edge_in_r2scan_ev": 2.42}], "vertical_levels": [{"from_charge": "−1", "to_charge": "0", "above_valence_edge_in_hse06_ev": 1.16, "below_conduction_edge_in_hse06_ev": 3.08}], "u_by_charge_in_hse06_ev": {"−1": -0.83}, "states_in_hse06": [{"charge": "+1", "unpaired_electrons": 1, "carriers": "some trapped elsewhere in the film", "lowest_of_the_charges_tried_at_fermi_levels": "below 0.05 eV", "formation_energy_in_r2scan_ev": 4.76, "correction_included_in_hse06_ev": 0.15, "bonds_of_the_added_C": "N at 1.26, O at 1.36, N at 1.42 Å", "atoms_with_most_spin": [{"atom": "N37", "spin": 0.83, "from_the_added_atom_angstrom": 4.3, "bonds": "Si at 1.70, Si at 1.70 Å"}], "other_minima": [{"uncorrected_energy_over_this_in_hse06_ev": 0.47, "unpaired_electrons": 1}, {"uncorrected_energy_over_this_in_hse06_ev": 1.35, "unpaired_electrons": 1}], "unpaired_electrons_tried_in_either_method": [1], "starts": {"HSE06": 4, "r²SCAN": 17}, "largest_force_ev_per_angstrom": 0.038, "relaxed_positions_of_atoms_that_moved_over_0.15_angstrom": {"N1": [3.69, 1.79, 7.59], "N12": [3.31, 10.51, 1.52], "N14": [0.14, 10.03, 6.0], "N17": [10.93, 7.27, 3.68], "N20": [2.05, 10.07, 8.03], "N32": [10.23, 0.04, 8.32], "N36": [0.55, 2.22, 2.03], "N37": [0.26, 8.39, 10.29], "N39": [1.53, 3.71, 10.75], "N44": [8.81, 3.4, 2.28], "O45": [6.4, 0.8, 10.58], "O46": [0.48, 7.69, 7.31], "O47": [1.71, 0.7, 3.84], "O50": [9.83, 1.7, 3.79], "O53": [9.16, 0.88, 6.42], "O54": [1.0, 2.05, 8.27], "O55": [7.9, 1.25, 1.64], "O56": [8.79, 5.92, 3.17], "O57": [8.97, 9.0, 4.08], "O58": [8.3, 3.4, 6.51], "O65": [-0.14, 9.9, 2.45], "O66": [2.36, 4.23, 8.23], "Si67": [9.98, 5.9, 4.3], "Si78": [10.31, 3.2, 3.01], "Si81": [2.25, 2.76, 7.53], "Si85": [8.09, 1.93, 7.09], "Si86": [0.9, 11.08, 8.8], "Si93": [7.98, 1.94, 3.11], "Si98": [7.35, 0.1, 0.69], "Si99": [3.23, 0.27, 3.37], "Si100": [0.31, 0.83, 3.04], "Si102": [10.0, 8.55, 2.94], "C110": [10.18, 0.12, 6.91]}}, {"charge": "0", "unpaired_electrons": 0, "lowest_of_the_charges_tried_at_fermi_levels": "above 0.05 eV and below 3.14 eV", "formation_energy_in_r2scan_ev": 4.23, "bonds_of_the_added_C": "N at 1.25, O at 1.36, N at 1.41 Å", "other_minima": [{"uncorrected_energy_over_this_in_hse06_ev": 0.57, "unpaired_electrons": 0}], "unpaired_electrons_tried_in_either_method": [0], "starts": {"HSE06": 2, "r²SCAN": 13}, "largest_force_ev_per_angstrom": 0.024, "relaxed_positions_of_atoms_that_moved_over_0.15_angstrom": {"N1": [3.69, 1.79, 7.6], "N14": [0.16, 10.04, 6.01], "N20": [2.06, 10.04, 8.04], "N31": [2.02, 2.86, 5.88], "N32": [10.23, 0.03, 8.32], "N36": [0.6, 2.2, 2.03], "N37": [0.26, 8.42, 10.26], "N39": [1.53, 3.72, 10.76], "N44": [8.84, 3.26, 2.31], "O46": [0.47, 7.68, 7.25], "O50": [10.13, 1.69, 3.98], "O53": [9.15, 0.86, 6.42], "O54": [1.0, 2.01, 8.28], "O55": [7.55, 1.34, 1.53], "O57": [8.99, 9.03, 4.05], "O58": [8.28, 3.4, 6.48], "O65": [-0.07, 9.9, 2.48], "O66": [2.34, 4.22, 8.25], "Si67": [9.98, 5.88, 4.28], "Si78": [10.35, 3.09, 3.09], "Si81": [2.23, 2.75, 7.54], "Si85": [8.1, 1.93, 7.08], "Si86": [0.91, 11.04, 8.83], "Si100": [0.41, 0.81, 3.1], "Si102": [10.03, 8.56, 2.92], "C110": [10.18, 0.12, 6.91]}}, {"charge": "−1", "unpaired_electrons": 1, "carriers": "on or beside the defect", "formation_energy_in_r2scan_ev": 7.02, "correction_included_in_hse06_ev": 0.29, "bonds_of_the_added_C": "O at 1.37, N at 1.40, N at 1.43 Å", "atoms_with_most_spin": [{"atom": "C110", "spin": 0.63}, {"atom": "N14", "spin": 0.11, "from_the_added_atom_angstrom": 1.4, "bonds": "C at 1.40, Si at 1.77, Si at 1.77 Å"}], "other_minima": [{"uncorrected_energy_over_this_in_hse06_ev": -0.23, "unpaired_electrons": 1, "carriers": "some trapped elsewhere in the film"}], "unpaired_electrons_tried_in_either_method": [1], "starts": {"HSE06": 2, "r²SCAN": 17}, "largest_force_ev_per_angstrom": 0.025, "relaxed_positions_of_atoms_that_moved_over_0.15_angstrom": {"N1": [3.69, 1.82, 7.63], "N12": [3.31, 10.55, 1.54], "N14": [0.24, 10.2, 5.83], "N20": [2.03, 10.08, 7.98], "N32": [10.24, -0.03, 8.24], "N37": [0.22, 8.4, 10.3], "O47": [1.89, 0.62, 4.08], "O53": [9.16, 0.98, 6.35], "O54": [0.97, 2.06, 8.21], "O58": [8.2, 3.43, 6.49], "O66": [2.35, 4.28, 8.17], "Si79": [2.67, 0.12, 0.05], "Si81": [2.24, 2.79, 7.53], "Si86": [0.87, 11.1, 8.77], "C110": [10.0, 0.01, 6.83]}}, {"charge": "−2", "unpaired_electrons": 0, "carriers": "on or beside the defect", "lowest_of_the_charges_tried_at_fermi_levels": "above 3.14 eV", "formation_energy_in_r2scan_ev": 9.06, "correction_included_in_hse06_ev": 1.03, "bonds_of_the_added_C": "N at 1.43, O at 1.47, N at 1.50, Si at 1.87 Å", "other_minima": [{"uncorrected_energy_over_this_in_hse06_ev": 0.21, "unpaired_electrons": 0}, {"uncorrected_energy_over_this_in_hse06_ev": 1.03, "unpaired_electrons": 2, "carriers": "some trapped elsewhere in the film"}], "unpaired_electrons_tried_in_either_method": [0, 2], "starts": {"HSE06": 3, "r²SCAN": 28}, "largest_force_ev_per_angstrom": 0.04, "relaxed_positions_of_atoms_that_moved_over_0.15_angstrom": {"N1": [3.7, 1.82, 7.65], "N14": [0.3, 10.38, 5.85], "N20": [2.07, 10.09, 8.02], "N21": [6.19, 1.21, 6.5], "N27": [8.38, 1.63, 8.64], "N31": [2.04, 2.87, 5.88], "N32": [10.33, -0.07, 8.21], "N37": [0.24, 8.37, 10.28], "N43": [6.03, 3.12, 8.57], "O45": [6.46, 0.74, 10.23], "O53": [8.83, 0.48, 6.32], "O54": [1.03, 2.06, 8.3], "O58": [8.57, 3.38, 6.44], "O66": [2.36, 4.29, 8.17], "Si75": [8.27, 5.02, 6.69], "Si81": [2.27, 2.78, 7.55], "Si85": [9.0, 1.96, 7.07], "Si86": [0.92, 11.08, 8.82], "Si91": [3.62, 0.21, 8.3], "Si94": [7.04, 2.11, 9.57], "Si105": [5.23, 2.47, 7.22], "Si107": [8.79, -0.01, 8.99], "C110": [10.2, 0.54, 6.85]}}]}